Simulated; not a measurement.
{"formula": "KLiGa2Br8", "space_group": "R-3", "property": "spin–orbit splittings at the band edges", "method": {"name": "r²SCAN with spin–orbit coupling", "program": "dft", "known_error": "In our tests on 11 semiconductors with no atom heavier than tellurium, r²SCAN's split-off energies were typically 5% under the measured ones (in Carrier and Wei, arXiv:cond-mat/0403409), while its gaps are usually too narrow, and its spin splittings have had only one test against measurement (Sakano et al., arXiv:1205.3005)."}, "notes": ["The bands, and so the gap, were made self-consistent with spin–orbit coupling, with no atom moved.", "The crystal has an inversion, which with time reversal keeps every level twofold, so no band's spins are split.", "The remaining notes are on the crystal's structure and ground state.", "The gap of a halide in r²SCAN+rVV10 is typically 25 to 35% too narrow, by our tests."], "values": {"r²SCAN_gap_without_the_coupling_eV": 4.09, "r²SCAN_gap_with_the_coupling_eV": 3.95, "valence_top_at": "Γ", "conduction_bottom_at": "Γ", "valence_spin_splitting_meV": 0, "valence_spin_splitting_coefficient_α_eV_Å": 0, "conduction_spin_splitting_meV": 0, "conduction_spin_splitting_coefficient_α_eV_Å": 0}, "structure": {"cell": {"a": 6.595, "c": 28.147}, "sites": [["K", "3a", 0, 0, 0], ["Li", "3b", 0, 0, 0.5], ["Ga", "6c", 0, 0, 0.2488], ["Br", "6c", 0, 0, 0.3316], ["Br", "18f", -0.0006, 0.323, 0.8907]], "relaxed_in": "r²SCAN+rVV10", "starting_structure": "a calculated one from the Alexandria database"}, "ground_state": {"method": "r²SCAN+rVV10", "program": "dft", "energy_above_hull_meV_per_atom": 12, "magnetic_order": "none"}, "notes_on_the_results": {"notes": ["Without the coupling, neither edge is a threefold level that lies clear of the other bands, so no split-off energy is given."]}, "run_times": {"this_property": ["r²SCAN single point, 2 runs (12 atoms): 10 s (32 k-points) and 19 s (108 k-points) on 4 vCPUs (Intel Xeon).", "r²SCAN single point with band energies (12 atoms, 32 k-points, bands at 50 k-points): 5 s on 16 vCPUs (Intel Xeon).", "r²SCAN single point with band energies (12 atoms, 32 k-points, bands at 40 k-points): 18 s on 4 vCPUs (Intel Xeon).", "r²SCAN+SOC single point with band energies (12 atoms, 32 k-points, with a search for the band edges over many further k-points): 12 s on 16 vCPUs (Intel Xeon).", "Together these used 7.7 vCPU-minutes."]}}